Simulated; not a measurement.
{"formula": "SrPtZn6", "space_group": "P4/mmm", "property": "plasma frequency and Fermi velocity", "method": {"name": "r²SCAN", "program": "The DFT code and BoltzTraP2 26.3.1", "known_error": "In our tests on 28 metals, its plasma frequencies missed the measured ones by 13% in the median and were mostly too high, most of all in the magnets Fe and FeSn, at 1.7 and 2.6 times the measured."}, "notes": ["BoltzTraP2 interpolated the bands from 858 irreducible k-points. The sums over the Fermi surface are at 300 K, without spin–orbit coupling. The plasma frequency is Drude's, unscreened. All electrons are taken to have one mean free path λ, which isn't calculated. Correlations that make electrons heavier are left out."], "values": {"plasma_frequency_eV": 5.69, "rms_fermi_velocity_1e5_m_per_s": 7.24, "resistivity_times_mean_free_path_1e-16_ohm_m2": 11.6, "lowest_plasma_frequency_eV": 4.93, "highest_plasma_frequency_eV": 6.04, "resistivity_times_mean_free_path_along_best_axis_1e-16_ohm_m2": 10.2, "resistivity_times_mean_free_path_along_worst_axis_1e-16_ohm_m2": 16.3}, "structure": {"cell": {"a": 4.353, "c": 7.976}, "sites": [["Sr", "1a", 0, 0, 0], ["Pt", "1b", 0, 0, 0.5], ["Zn", "2h", 0.5, 0.5, 0.1578], ["Zn", "4i", 0, 0.5, 0.3308]], "relaxed_in": "r²SCAN", "starting_structure": "a calculated one from the Alexandria database"}, "ground_state": {"method": "r²SCAN", "program": "dft", "energy_above_hull_meV_per_atom": 117, "magnetic_order": "none"}, "notes_on_the_results": {"notes": ["The plasma frequency is 6.04 eV in the ab plane and 4.93 along c, with a root mean square of 5.69. On their own k-mesh, these sums have 0.45 states per eV and atom at the Fermi level.", "The resistivity times λ is 10.2 × 10⁻¹⁶ Ω m² in the ab plane and 16.3 along c, with a harmonic mean of 11.6."]}, "run_times": {"this_property": ["r²SCAN single point with band energies, 2 runs (8 atoms, 294 k-points): 22 s (bands at 147 k-points) and 25 s (bands at 60 k-points) on 4 vCPUs (Intel Xeon).", "r²SCAN single point with band energies, 5 runs (8 atoms, 294 k-points): from 8 s to 10 s (both of those: bands at 320 k-points) on 16 vCPUs, summing to 45 s.", "BoltzTraP2, band interpolation and Boltzmann transport, 4 runs (8 atoms, 8 bands): from 9 s (60 irreducible k-points) to 16 s (858 irreducible k-points) on 4 vCPUs (Intel Xeon), summing to 52 s.", "Together these used 19 vCPU-minutes."]}}